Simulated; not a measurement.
{"formula": "La2(CN2)NCl", "space_group": "Cmmm", "property": "band gap", "method": {"name": "HSE06, without phonons or spin–orbit coupling, but for the values that name the coupling", "program": "dft", "known_error": "In our tests on 150 semiconductors to which it gave 1 to 4 eV, HSE06 missed the measured gap by 0.3 eV on average, and was up to about 1 eV too narrow in ionic ones."}, "notes": ["HSE06's band edges were sought on its k-mesh, at points where the ground state's bands lie at or near their edges, and where its own levels pointed to a narrower gap. So a place that symmetry doesn't fix is usually taken from those bands, and is only rough.", "Coordinates of k are in the reciprocal axes of the conventional cell."], "structure": {"cell": {"a": 9.632, "b": 13.447, "c": 3.945}, "sites": [["La", "4g", 0.2116, 0, 0], ["La", "4j", 0, 0.3619, 0.5], ["C", "4e", 0.25, 0.25, 0], ["N", "4h", 0.3441, 0, 0.5], ["N", "8p", 0.1729, 0.3225, 0], ["Cl", "4j", 0, 0.1227, 0.5]], "relaxed_in": "r²SCAN", "starting_structure": "a measured one from the Crystallography Open Database"}, "values": {"band_gap_eV": 2.74, "gap_type": "indirect", "valence_top_at": "zone-boundary point k = (0, 0, 0.5)", "conduction_bottom_at": "zone-boundary point k = (0, 1, 0)", "least_direct_gap_eV": 3.42, "least_direct_gap_at": "near k = (0, 0, 0.33)", "band_gap_with_spin_orbit_eV": 2.74}, "ground_state": {"method": "r²SCAN", "program": "dft", "energy_above_hull_meV_per_atom": 0, "band_gap_eV": 2.11, "magnetic_order": "none"}, "notes_on_the_results": {"notes": ["Spin–orbit coupling doesn't change the gap in r²SCAN on this structure, and so is taken not to change HSE06's."]}, "run_times": {"this_property": ["HSE06 single point with band energies (14 atoms, 54 k-points, bands at 7 k-points): 22 s on 16 vCPUs (AMD EPYC).", "r²SCAN+SOC single point with band energies (14 atoms, 40 k-points, with a search for the band edges over many further k-points): 18 s on 16 vCPUs (AMD EPYC).", "Together these used 11 vCPU-minutes.", "Of these, the runs added for a study of the band edges with spin–orbit coupling (methods run: r²SCAN+SOC) used 4.8 vCPU-minutes.", "A calculation may also rest on runs that weren't added for it."]}}